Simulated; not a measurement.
{"formula": "LaF3", "space_group": "P6_3/mmc", "property": "relaxed structure and formation energy", "method": {"name": "r²SCAN", "program": "dft", "known_error": "On oxides and halides in our tests, it missed measured formation enthalpies by 0.07 eV per atom and volumes by 1% on average. Its competing phases and elements may have used any of our builds. Put on one zero, their energies agreed within 0.13 meV per atom in nine of ten, but about one magnetic run in fifty ended in another state."}, "notes": ["A learned potential took the relaxation's first steps, and DFT finished it. No distortion of lower symmetry was looked for, except any that an order of spins or orbitals brings, so the crystal may be unstable against one.", "The hull is built from a list of measured and predicted phases of these elements, in the same method. Most of those were relaxed by a learned potential and then loosely by DFT, which in a few left the potential's cell as it was.", "A label such as F1 counts that element's sites, in the structure's order.", "The formation energy is relative to double hcp La and F₂ molecules.", "A real form can lie above another if it is made at high pressure or temperature. DFT can also misrank two forms, as r²SCAN puts rutile above anatase, and hcp Co above bcc.", "The gap of a halide in r²SCAN is typically 25 to 35% too narrow, by our tests."], "structure": {"cell": {"a": 4.159, "c": 7.341}, "sites": [["La", "2c", "1/3", "2/3", 0.25], ["F", "2b", 0, 0, 0.25], ["F", "4f", "1/3", "2/3", 0.58]], "relaxed_in": "r²SCAN", "before_relaxation": {"source": "a calculated one from the Materials Project", "space_group": "P6_3/mmc", "cell": {"a": 4.15, "c": 7.326}, "sites": [["La", "2c", "1/3", "2/3", 0.25], ["F", "2b", 0, 0, 0.25], ["F", "4f", "1/3", "2/3", 0.58]]}}, "values": {"formation_energy_eV_per_atom": -4.489, "energy_above_hull_meV_per_atom": 19, "cohesive_energy_eV_per_atom": 6.13, "band_gap_eV": 6.76, "gap_is_direct": false, "least_direct_gap_eV": 6.84, "density_g_per_cm3": 5.92, "volume_Å3_per_atom": 13.75, "magnetic_order": "none", "dimensions_of_bonding": 3, "is_polar": false, "nearest_neighbours_Å": {"La–F": 2.4}, "neighbours": {"La": "11 F (3 at 2.40, 2 at 2.42 and 6 at 2.71 Å)", "F1": "3 La at 2.40 Å", "F2": "4 La (1 at 2.42 and 3 at 2.71 Å)"}, "lowest_mixture_of_other_formulas": [{"formula": "La4F15", "space_group": "R-3c", "share_of_atoms": 0.679, "formation_energy_eV_per_atom": -3.565, "structure_is_by_analogy": true}, {"formula": "LaF2", "space_group": "Fm-3m", "share_of_atoms": 0.321, "formation_energy_eV_per_atom": -3.783, "structure_is_from": "the Materials Project"}], "energy_above_that_mixture_meV_per_atom": -853}, "measured": ["Measured on LaF3 (P-3c1): band gap 10.0 eV (approximate).", "Measured on LaF3 (P-3c1): band gap 9.7 eV.", "Measured on LaF3 (P-3c1): cohesive energy 6.13 eV per atom (heats of formation).", "Measured on LaF3 (hexagonal, P-3c1): density 5.9 g/cm³ (298 K).", "Measured on LaF3 (P-3c1): density 5.962 g/cm³ (single crystal, 208 K).", "Measured on LaF3 (hexagonal, P-3c1): density 5.94 g/cm³.", "Measured on LaF3 (P-3c1): formation enthalpy -1699 kJ/mol.", "Measured on LaF3 (P-3c1): formation enthalpy -1763.9 kJ/mol, or -4.5704 eV/atom.", "Measured on LaF3 (P-3c1): formation enthalpy -1700 kJ/mol.", "Measured on LaF3 (P-3c1): optical gap 10.1 eV (295 K, synchrotron VUV absorption edge).", "Measured: volume 13.70 Å³/atom (diffraction)."], "notes_on_the_results": {"notes": ["Through its 11 F, La shares faces with 6 La, and edges with 6 La.", "The crystal lies 19 meV per atom above another structure of this formula, a measured one (COD 9017319) in space group P-3c1. That structure has a formation energy of −4.508 eV per atom and 13.7 Å³ per atom, and is listed with 24 atoms in its primitive cell. On its own mesh of k-points, that structure's gap is 7.1 eV in r²SCAN.", "The relaxed crystal is itself among the listed phases, one from the Materials Project, and the Materials Project or the COD lists a sample in its space group.", "No moments survive from a start with parallel spins.", "The band gap is indirect, from Γ to K. The least direct gap lies at Γ."]}, "run_times": {"relaxation_and_ground_state": ["r²SCAN single point, 2 runs (8 atoms): 5 s (405 k-points) and 6 s (108 k-points, spin-polarised) on 4 vCPUs (Intel Xeon).", "r²SCAN relaxation (8 atoms, 108 k-points, 4 steps): 7 s on 4 vCPUs (AMD EPYC).", "r²SCAN single point with band energies, 2 runs (8 atoms, 108 k-points): 5 s (bands at 65 k-points) and 5 s (bands at 12 k-points) on 4 vCPUs (AMD EPYC).", "Together these used 1.9 vCPU-minutes."]}}